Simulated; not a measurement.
{"formula": "Ba2Zn6In", "space_group": "P-3m1", "property": "optical response and colour of a metal", "method": {"name": "r²SCAN", "program": "dft", "known_error": "In our tests on 21 metals, its reflectance near 633 nm missed the measured one by 4 percentage points in the median, but by 19 to 28 in copper, TiN and AuAl₂, and in an earlier test by 38 in VN."}, "notes": ["The spectrum is that of independent particles, without local fields or spin–orbit coupling. The free electrons' damping isn't calculated, but taken as 0.1 eV. The transitions between bands are smeared by 0.1 eV, and their lifetimes, which would smooth peaks and dips, are left out.", "A reflectance is a flat surface's at normal incidence, and the colour is that of its mirror reflection in daylight. They and ε are means over polarisations. The film is free-standing and has that mean ε, and the sunlight is AM1.5G. The sphere is far smaller than the wavelength, and a value for a range is a mean over photon energy.", "The lowest plasmon is taken as the first energy at which ε₁ rises through zero with an ε₂ under 2, or under 5 if that zero is sharp. The strongest peak of energy loss can lie far higher. Over 8 eV ε₁ often grazes zero, so the plasmon can be many eV wide, and another zero could have counted. Its energy hasn't been tested against measurement."], "values": {"unscreened_plasma_energy_of_free_electrons_eV": 4.42, "least_unscreened_plasma_energy_over_polarisations_eV": 4.05, "polarisation_of_plasmon_and_onset": "across c", "lowest_plasmon_eV": 10.24, "interband_onset_eV": null, "reflectance_percent": {"450 nm": 65, "550 nm": 63, "633 nm": 69, "650 nm": 69}, "permittivity_at_633_nm": {"ε1": -13, "ε2": 19}, "interband_ε2": {"0.5 eV": 96, "0.75 eV": 64, "1 eV": 50, "1.25 eV": 29, "1.5 eV": 23, "2 eV": 18, "3 eV": 9.6, "5 eV": 3.0}, "plasmonic_quality_−ε1/ε2_at_633_nm": 0.67, "colour_CIELAB": {"L*": 84, "a*": 4, "b*": 0, "C*": 4}, "sunlight_absorbed_by_an_opaque_piece_percent": 31, "daylight_through_a_10_nm_film_percent": 25, "width_of_hyperbolic_range_eV": 0.0, "absorption_of_a_small_sphere_in_water_um2_per_um3": {"400 to 700 nm": 17, "700 to 1350 nm": 4.2}, "mean_interband_ε2_from_800_to_2500_nm": 49}, "structure": {"cell": {"a": 6.163, "c": 6.301}, "sites": [["Ba", "2d", "1/3", "2/3", 0.1535], ["Zn", "6i", 0.1808, 0.8192, 0.6392], ["In", "1a", 0, 0, 0]], "relaxed_in": "r²SCAN", "starting_structure": "a guess, made by putting other elements into a known structure and scaling its cell"}, "ground_state": {"method": "r²SCAN", "program": "dft", "energy_above_hull_meV_per_atom": 122, "magnetic_order": "none"}, "notes_on_the_results": {"notes": ["The free electrons' plasma energy is 4.42 eV (4.6 across c and 4.1 along c). The plasmon is given for light polarised across c, where the crystal conducts best. With the transitions between bands, the lowest plasmon lies at 10.24 eV, where that polarisation's ε₁ rises through zero and ε₂, with the free electrons' part, is 0.73.", "For light polarised across c, the ε₂ of the transitions between bands is already over 1 at 0.3 eV, the lowest energy that is looked at, so no onset is given. A clear window, in which it stays under 1 just above the plasmon, is looked for only where the plasmon lies under 5 eV.", "At 633 nm, depending on the polarisation, it reflects 68% across c and 72% along c, a contrast of 4 points.", "The absorption of a small sphere of it in water has no strong, clear peak between 0.5 and 5 eV, but rises to 178 μm² per μm³ by 5 eV. The sphere's plasmon needs ε₁ near −3.5 and a small ε₂."]}, "run_times": {"this_property": ["r²SCAN single point with independent-particle optics (9 atoms, 336 k-points, 125 bands, k·p interpolation between the k-points): 69 s on 4 vCPUs (AMD EPYC)."]}}